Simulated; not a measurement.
{"formula": "Al3Sn(BO3)4", "space_group": "R32", "property": "band gap", "method": {"name": "HSE06, without phonons or spin–orbit coupling, but for the values that name the coupling", "program": "dft", "known_error": "We have no test on such magnets, and in our tests on 44 magnetic insulators of 3d metals HSE06 missed the measured gap by 0.7 eV on average."}, "notes": ["Whether the gap is direct is judged in the zone of the magnetic cell, which is 4 times as large as the crystal's primitive cell and folds its bands.", "That is with the moments along c, and is only an estimate, since a magnet's band edges may be other states in the two methods.", "The remaining notes are on the crystal's structure and ground state.", "r²SCAN can choose the wrong magnetic order, or give one to a crystal that really has none."], "caution": "The crystal's structure or ground state is in some doubt; see the notes after the results.", "structure": {"cell": {"a": 9.305, "c": 7.185}, "sites": [["Al", "9d", 0.5569, 0, 0], ["Sn", "3a", 0, 0, 0], ["B", "3b", 0, 0, 0.5], ["B", "9e", 0.4446, 0, 0.5], ["O", "9e", 0.5918, 0, 0.5], ["O", "9e", 0.8515, 0, 0.5], ["O", "18f", 0.0335, 0.2185, 0.1867]], "relaxed_in": "r²SCAN", "starting_structure": "a calculated one from the Alexandria database"}, "values": {"band_gap_eV": 1.06, "gap_type": "indirect, but nearly direct", "least_direct_gap_eV": 1.08, "band_gap_with_spin_orbit_eV": 1.06, "sizes_of_the_largest_moments_within_atomic_spheres_μB": {"Sn": 0.23}}, "ground_state": {"method": "r²SCAN", "program": "dft", "energy_above_hull_meV_per_atom": 56, "band_gap_eV": 0.37, "band_gap_with_spin_orbit_eV": 0.37, "magnetic_order": "antiferromagnetic"}, "notes_on_the_results": {"notes": ["Spin–orbit coupling doesn't change the gap in r²SCAN on this structure, and so is taken not to change HSE06's.", "The remaining notes are on the crystal's structure and ground state.", "By the formula's charges, its Sn has a partly filled s shell, so in the real crystal those ions may split into two valences, and have no moments. In our tests the lowest forms of BaBiO₃, SrBiO₃ and BiO₂ had two Bi sites and no moments."]}, "run_times": {"this_property": ["HSE06 single point with band energies (80 atoms, 16 k-points, bands at 3 k-points, spin-polarised): 3.0 min on 32 vCPUs (AMD EPYC)."]}}